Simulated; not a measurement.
{"formula": "Cs2KMn3F12", "space_group": "C2/c", "property": "electric field gradients and quadrupole couplings", "method": {"name": "r²SCAN+U (U = 1.7 eV on Mn)", "program": "dft", "known_error": "In our tests on 74 crystals, none a known magnet or with a U, 83 quadrupole couplings lay typically 10% from the measured ones, but small ones can be far off, and in four salts with nearly degenerate d orbitals Fe's Mössbauer splittings were mostly 1.6 to 3 times too large."}, "notes": ["The gradients are for atoms at rest. Vzz is the tensor's principal value of largest size. A coupling is the size of eQVzz/h, for the isotope's tabulated quadrupole moment Q (Stone, IAEA, INDC(NDS)-0833, 2021). A site's number counts its element's sites in the structure's order.", "The gradients are those of the magnetic state, whose order, uneven filling of the orbitals or slight distortion can give a site a gradient or an asymmetry that the structure's symmetry forbids. Where it makes a site's atoms differ, the largest is given. An NQR line leaves out the hyperfine field of that order, which would split it.", "The remaining notes are on the crystal's structure and ground state.", "In our tests on five chlorides and bromides, the gap in r²SCAN with a U was up to 1.5 eV too narrow. We have tested no fluoride, whose gap may be several eV too narrow.", "r²SCAN+U can choose the wrong magnetic order, or give one to a crystal that really has none."], "caution": "The crystal's structure or ground state is in some doubt; see the notes after the results.", "structure": {"cell": {"a": 13.145, "b": 7.61, "c": 12.611, "beta": 108.52}, "sites": [["Cs", "8f", 0.1912, 0.2135, 0.3244], ["K", "4e", 0, 0.7266, 0.25], ["Mn", "4a", 0, 0, 0], ["Mn", "4b", 0, 0.5, 0], ["Mn", "4c", 0.25, 0.25, 0], ["F", "8f", 0.0116, 0.0318, 0.146], ["F", "8f", 0.0519, 0.2327, 0.533], ["F", "8f", 0.0718, 0.4621, 0.1479], ["F", "8f", 0.1246, 0.4474, 0.9616], ["F", "8f", 0.164, 0.0773, 0.0354], ["F", "8f", 0.2015, 0.1842, 0.8526]], "relaxed_in": "r²SCAN+U (U = 1.7 eV on Mn)", "starting_structure": "a calculated one from the Materials Project"}, "values": {"sites": {"Cs": {"Vzz_1e21_V_per_m2": 4.88, "asymmetry": 0.58, "isotope": "133Cs", "quadrupole_coupling_size_MHz": 0.405, "highest_NQR_line_MHz": 0.084}, "K": {"Vzz_1e21_V_per_m2": 1.31, "asymmetry": 0.56, "isotope": "39K", "quadrupole_coupling_size_MHz": 1.91, "highest_NQR_line_MHz": 1.0}, "Mn1": {"Vzz_1e21_V_per_m2": -2.24, "asymmetry": 0.58, "Vzz_axis": "at 88° to its shortest bond (to F)", "isotope": "55Mn", "quadrupole_coupling_size_MHz": 17.8, "highest_NQR_line_MHz": 5.06}, "Mn2": {"Vzz_1e21_V_per_m2": -2.88, "asymmetry": 0.28, "Vzz_axis": "at 84° to its shortest bond (to F)", "isotope": "55Mn", "quadrupole_coupling_size_MHz": 23.0, "highest_NQR_line_MHz": 6.79}, "Mn3": {"Vzz_1e21_V_per_m2": -2.26, "asymmetry": 0.52, "Vzz_axis": "at 89° to its shortest bond (to F)", "isotope": "55Mn", "quadrupole_coupling_size_MHz": 18.0, "highest_NQR_line_MHz": 5.15}, "F1": {"Vzz_1e21_V_per_m2": 10.1, "asymmetry": 0.09}, "F2": {"Vzz_1e21_V_per_m2": 10.2, "asymmetry": 0.28}, "F3": {"Vzz_1e21_V_per_m2": 10.7, "asymmetry": 0.11}, "F4": {"Vzz_1e21_V_per_m2": 10.1, "asymmetry": 0.25}, "F5": {"Vzz_1e21_V_per_m2": 10.9, "asymmetry": 0.3}, "F6": {"Vzz_1e21_V_per_m2": 10.5, "asymmetry": 0.12}}}, "ground_state": {"method": "r²SCAN+U", "program": "dft", "energy_above_hull_meV_per_atom": 0, "magnetic_order": "ferromagnetic", "kind_of_order_is_decided_in_this_method": false}, "notes_on_the_results": {"notes": ["By Löwdin's projections, Mn1's d orbitals hold 4.88 electrons, and dxy + dx²−y² − (dxz + dyz)/2 − dz² is −0.44, with z along the axis of Vzz; Mn2's d orbitals hold 4.87 electrons, and dxy + dx²−y² − (dxz + dyz)/2 − dz² is −0.45, with z along the axis of Vzz; Mn3's d orbitals hold 4.87 electrons, and dxy + dx²−y² − (dxz + dyz)/2 − dz² is −0.46, with z along the axis of Vzz. These counts move charge from anions to cations, so they compare only between sites with like neighbours, and to about 0.03 electron. A positive imbalance makes Vzz more positive, but uneven p orbitals, which aren't counted, often outweigh it.", "The remaining notes are on the crystal's structure and ground state.", "The magnetic order is undecided, since the lowest states are too close to rank with confidence.", "The electrons with a U may settle in several states, and this is the lowest that a search found in this cell."]}, "run_times": {"this_property": ["r²SCAN+U single point with electric field gradients (36 atoms, 72 k-points, spin-polarised): 93 s on 16 vCPUs (AMD EPYC).", "r²SCAN+U single point (36 atoms, 72 k-points, spin-polarised): 2.0 min on 16 vCPUs (AMD EPYC).", "Together these used 57 vCPU-minutes."]}}